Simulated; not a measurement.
{"material": "amorphous Si₂N₂O", "defect": "Ir in place of Si", "method": "These results are calculated by density functional theory, in the hybrid HSE06 unless a key names another functional. The film is modelled by 6 periodic cells, with no surface, which were chosen from 32 for a low energy, a wide gap and few dangling bonds. First the learned potential PET-MAD-S 1.6 quenched 1 from the melt at about 60 K/ps, with springs to keep hot anions from pairing; learned NEP potentials quenched 5 from the melt at about 4 K/ps and a chosen density, with springs against gas molecules, and the learned PET-MAD-S 1.6 annealed those. r²SCAN then aged each by keeping whichever of over 100 local disturbances lowered it, and r²SCAN+rVV10 relaxed it to zero stress. Plain r²SCAN then relaxed its atoms once more. Each site is a random Si atom of a cell. The film only relaxes about the defect, and isn't melted or annealed with it, so an impurity that was there during growth may be bonded otherwise. Our plane-wave PAW DFT code relaxed each charge at fixed volume and spin, first in r²SCAN (500 eV) from distorted starts and from the neighbouring charges' structures, and then in HSE06 (450 eV) from the best of those, at the k-point (¼, ¼, ¼), with Γ too for the band edges. Spin–orbit coupling and zero-point motion are left out. Charged cells have Kumagai and Oba's correction, and vertical levels that of Gake et al., both in our own code, with the film's dielectric constants from perturbation theory in r²SCAN, at Γ in one to three of its cells.", "known_error": "In our tests, mostly on vacancies, H and main-group guests in oxides and nitrides, a site's thermodynamic level in HSE06 moved by 0.05 eV in VASP at the same structures (root mean square), by 0.2 in a cell four times as large, and by 0.2 with 60% more starts, which moved a mean of six sites by 0.1. Most hardly moved, and a few by 1 eV or more. Those starts moved HSE06's vertical levels by 0.4 eV, and formation energies in both HSE06 and r²SCAN by 0.2, apart from two sites in Si₃N₄. Where we compared them, HSE06's gaps of such cells lay from about 1.5 eV under measured ones (SiO₂ and AlN) to about 1 over (Nb₂O₅), so whether a level near an edge is in a real film's gap isn't settled.", "check_against_measurements": "We found no measured level of an identified defect in an amorphous nitride. In HSE06, eleven vertical levels in amorphous oxides were 0.9 eV from measured absorption, photoemission and detrapping energies (root mean square), which misses our bar of 0.6, though an absorption also has the attraction that these leave out. The error in a change was 1.2 eV, against 2.1 for predicting none. HSE06's thermodynamic levels in two silicate glasses failed against redox potentials in melts: under 80% of pairs were in order, and changes were worse than predicting none. A melt compensates each charge and these cells don't, and the errors follow the defect's charge, by about 1 eV for each unit.", "definitions": "A level is the Fermi level at which two relaxed charges are equal in energy, whatever barrier lies between them. A vertical level keeps the atoms of its first charge, and has no attraction between electron and hole. Each method's edges are its own highest filled and lowest empty levels of the same cell with nothing added. They can be tail states, and they and the film's own traps can lie on the miscoordinated atoms that a fast quench leaves. U is the level at which a charge gains an electron less that at which it loses one. It is given only at sites where every carrier is on or beside the defect, and the spin on the Ir changes in both steps with no bond between anions made or broken, so its mean needn't be the difference of the mean levels. A carrier counts as spread if under about half of it lies in a sphere of 15 atoms' volume. So small a cell can't hold a shallow, hydrogen-like state. A state with no unpaired electron is spin-restricted. Each method has its own state of each charge, which is the lowest that it found, except that one with a spread carrier has to be 0.7 eV lower to count, and one with a carrier trapped elsewhere 0.5 eV. Charges that weren't tried can be lower, as the film itself can trap further carriers. A bond is any contact within 0.45 Å of the covalent radii's sum that no third atom bridges at over 80°. Formation energies have the Fermi level at the method's own valence edge, and exchange atoms with fcc Ir and Si. They leave out what the glass itself gained, where undoing the defect shows a gain. If the Ir held all the change, its formal valence would be the charge plus 4. An atom's spin or share is that in its Voronoi cell.", "charges_tried": ["+1", "0", "−1", "−2"], "charges_left_out_as_too_large_for_the_cell": ["−3"], "site": "4 of 6", "place_angstrom": [4.12, 6.09, 8.93], "bonds_of_the_Si_that_was_there_in_r2scan": "N at 1.69, N at 1.71, N at 1.71, N at 1.75 Å", "the_host_cells_atoms_by_number_of_bonds_in_r2scan": {"N": {"2": 1, "3": 42, "4": 1}, "O": {"2": 21, "3": 1}, "Si": {"4": 43, "5": 1}}, "structure_before_relaxing_made_from_the_r2scan_host": {"lattice_angstrom": [[10.914, -0.054, 0.13], [-0.053, 10.966, 0.241], [0.13, 0.241, 10.804]], "positions_angstrom": {"N1": [7.07, 7.89, 7.65], "N2": [8.35, 8.56, 3.06], "N3": [9.15, 5.31, 3.82], "N4": [4.66, 2.95, 1.29], "N5": [0.16, 7.31, 9.92], "N6": [0.18, 7.77, 3.77], "N7": [9.4, 1.36, 2.13], "N8": [4.72, 7.59, 9.45], "N9": [7.15, 4.11, 5.3], "N10": [1.96, 6.48, 0.44], "N11": [10.13, 6.5, 1.86], "N12": [2.48, 6.41, 8.42], "N13": [0.32, 10.53, 9.38], "N14": [7.04, 9.57, 5.29], "N15": [10.69, 0.41, 7.08], "N16": [4.58, 2.88, 9.33], "N17": [0.65, 8.8, 1.21], "N18": [1.11, 5.06, 3.79], "N19": [4.57, 0.67, 7.57], "N20": [6.7, 1.43, 5.86], "N21": [6.26, 9.37, 9.93], "N22": [10.74, 10.15, 3.73], "N23": [9.74, 8.45, 8.15], "N24": [2.72, 9.41, 2.91], "N25": [6.81, 4.29, 10.28], "N26": [9.08, 0.67, 4.9], "N27": [0.22, 2.04, 4.36], "N28": [8.83, 8.58, 10.92], "N29": [4.14, 2.86, 6.56], "N30": [2.09, 1.67, 8.58], "N31": [4.63, 4.91, 4.65], "N32": [6.81, 4.12, 2.55], "N33": [9.22, 5.74, 6.67], "N34": [9.28, 2.9, 6.58], "N35": [4.42, 7.42, 1.33], "N36": [1.86, 0.17, 0.3], "N37": [9.03, 4.03, 0.93], "N38": [4.16, 11.0, 5.42], "N39": [3.83, 0.69, 2.48], "N40": [4.1, 5.25, 10.42], "N41": [7.07, 0.14, 3.15], "N42": [5.15, 9.08, 3.41], "N43": [2.75, 3.19, 3.56], "N44": [4.99, 5.14, 7.8], "O45": [4.12, 9.87, 0.55], "O46": [9.26, 8.27, 5.68], "O47": [2.71, 5.19, 6.16], "O48": [7.08, 1.91, 0.96], "O49": [8.5, 10.62, 9.13], "O50": [2.2, 10.32, 7.25], "O51": [0.53, 4.55, 7.42], "O52": [0.39, 3.21, 2.02], "O53": [0.66, 7.03, 6.59], "O54": [3.16, 6.91, 3.8], "O55": [2.4, 3.08, 10.89], "O56": [7.64, 10.5, 0.95], "O57": [7.62, 6.35, 1.67], "O58": [9.33, 3.99, 8.99], "O59": [6.92, 3.19, 7.84], "O60": [5.27, 2.46, 3.88], "O61": [7.24, 6.82, 5.12], "O62": [8.61, 6.26, 9.69], "O63": [4.64, 9.01, 7.33], "O64": [10.91, 2.27, 10.65], "O65": [2.31, 8.95, 9.78], "O66": [3.49, 5.1, 2.18], "Si67": [10.14, 1.57, 5.9], "Si68": [4.92, 8.69, 10.79], "Si69": [10.18, 0.81, 3.57], "Si70": [3.12, 10.66, 1.51], "Si71": [9.83, 4.28, 7.47], "Si72": [10.1, 2.67, 1.21], "Si73": [4.06, 10.4, 3.85], "Si74": [8.49, 4.71, 10.17], "Si75": [4.24, 4.56, 6.29], "Si76": [7.34, 8.14, 6.09], "Si77": [5.95, 3.99, 4.05], "Si78": [0.45, 7.12, 0.78], "Si79": [3.76, 2.05, 8.1], "Si80": [3.02, 5.13, 3.75], "Si81": [7.46, 0.29, 4.84], "Si82": [9.49, 7.61, 9.65], "Si83": [1.08, 3.31, 3.5], "Si84": [1.27, 9.93, 10.63], "Si85": [4.96, 1.43, 6.0], "Si86": [6.85, 9.4, 3.58], "Si87": [3.91, 3.59, 10.72], "Si88": [3.82, 10.33, 7.02], "Si89": [7.53, 2.85, 6.39], "Si90": [4.01, 2.37, 2.79], "Si91": [1.83, 7.37, 9.63], "Si92": [8.19, 5.49, 5.26], "Si93": [9.91, 10.19, 8.44], "Si94": [7.82, 0.76, 1.75], "Si95": [9.74, 8.76, 4.12], "Si96": [0.96, 9.08, 2.88], "Si97": [5.79, 8.5, 8.45], "Si98": [8.3, 4.97, 2.28], "Si99": [8.69, 7.56, 1.66], "Si100": [5.88, 3.93, 8.82], "Si101": [3.5, 6.02, 0.91], "Si102": [1.57, 5.78, 7.13], "Si103": [6.31, 3.32, 1.07], "Si104": [1.55, 1.88, 10.25], "Si105": [3.93, 7.98, 2.88], "Si106": [10.0, 7.32, 6.88], "Si107": [7.79, 9.88, 10.4], "Si108": [1.26, 0.34, 7.84], "Si109": [10.73, 6.05, 3.49], "Ir110": [4.12, 6.09, 8.93]}}, "gap_in_hse06_ev": 4.78, "gap_in_r2scan_ev": 3.81, "levels": [{"charges": "+1/0", "above_valence_edge_in_hse06_ev": 1.0, "below_conduction_edge_in_hse06_ev": 3.78, "above_valence_edge_in_r2scan_ev": 0.42}, {"charges": "0/−1", "above_valence_edge_in_hse06_ev": 2.13, "below_conduction_edge_in_hse06_ev": 2.65, "above_valence_edge_in_r2scan_ev": 1.38}, {"charges": "−1/−2", "above_valence_edge_in_hse06_ev": 2.75, "below_conduction_edge_in_hse06_ev": 2.03, "above_valence_edge_in_r2scan_ev": 2.15}], "vertical_levels": [{"from_charge": "+1", "to_charge": "0", "above_valence_edge_in_hse06_ev": 2.01, "below_conduction_edge_in_hse06_ev": 2.77}, {"from_charge": "0", "to_charge": "+1", "above_valence_edge_in_hse06_ev": 0.1, "below_conduction_edge_in_hse06_ev": 4.68}, {"from_charge": "0", "to_charge": "−1", "above_valence_edge_in_hse06_ev": 2.9, "below_conduction_edge_in_hse06_ev": 1.88}, {"from_charge": "−1", "to_charge": "0", "above_valence_edge_in_hse06_ev": 0.58, "below_conduction_edge_in_hse06_ev": 4.19}, {"from_charge": "−1", "to_charge": "−2", "above_valence_edge_in_hse06_ev": 3.74, "below_conduction_edge_in_hse06_ev": 1.04}, {"from_charge": "−2", "to_charge": "−1", "above_valence_edge_in_hse06_ev": 1.88, "below_conduction_edge_in_hse06_ev": 2.9}], "u_by_charge_in_hse06_ev": {"0": 1.13, "−1": 0.62}, "states_in_hse06": [{"charge": "+1", "unpaired_electrons": 0, "carriers": "on or beside the defect", "lowest_of_the_charges_tried_at_fermi_levels": "below 1.00 eV", "formation_energy_in_r2scan_ev": 7.24, "correction_included_in_hse06_ev": 0.45, "bonds_of_the_added_Ir": "N at 1.81, N at 1.87, N at 1.90, N at 1.96 Å", "other_minima": [{"uncorrected_energy_over_this_in_hse06_ev": 0.1, "unpaired_electrons": 2}, {"uncorrected_energy_over_this_in_hse06_ev": 0.29, "unpaired_electrons": 2}, {"uncorrected_energy_over_this_in_hse06_ev": 1.06, "unpaired_electrons": 4}], "unpaired_electrons_tried_in_either_method": [0, 2, 4], "starts": {"HSE06": 4, "r²SCAN": 21}, "largest_force_ev_per_angstrom": 0.035, "relaxed_positions_of_atoms_that_moved_over_0.15_angstrom": {"N8": [4.76, 7.75, 9.44], "N12": [2.27, 6.37, 8.43], "N44": [5.16, 4.96, 7.76], "O59": [6.98, 3.04, 7.88], "Si97": [5.83, 8.68, 8.41], "Si100": [5.95, 3.78, 8.85], "Ir110": [4.15, 6.23, 8.69]}}, {"charge": "0", "unpaired_electrons": 1, "carriers": "on or beside the defect", "lowest_of_the_charges_tried_at_fermi_levels": "above 1.00 eV and below 2.13 eV", "formation_energy_in_r2scan_ev": 7.66, "bonds_of_the_added_Ir": "N at 1.89, N at 1.90, N at 1.91, N at 2.05 Å", "atoms_with_most_spin": [{"atom": "Ir110", "spin": 0.49}, {"atom": "N44", "spin": 0.21, "from_the_added_atom_angstrom": 1.9, "bonds": "Si at 1.77, Si at 1.79, Ir at 1.90 Å"}, {"atom": "N40", "spin": 0.11, "from_the_added_atom_angstrom": 1.9, "bonds": "Si at 1.72, Si at 1.74, Ir at 1.89 Å"}], "other_minima": [{"uncorrected_energy_over_this_in_hse06_ev": 0.73, "unpaired_electrons": 3}], "unpaired_electrons_tried_in_either_method": [1, 3, 5], "starts": {"HSE06": 2, "r²SCAN": 23}, "largest_force_ev_per_angstrom": 0.02, "relaxed_positions_of_atoms_that_moved_over_0.15_angstrom": {"N1": [6.79, 7.88, 7.7], "N5": [0.38, 7.53, 9.86], "N8": [4.15, 7.93, 9.65], "N10": [2.13, 6.73, 0.46], "N12": [2.5, 6.6, 8.38], "N13": [0.15, 10.65, 9.44], "N21": [6.2, 9.23, 10.01], "N35": [4.56, 7.49, 1.47], "N36": [1.76, 0.31, 0.43], "N40": [4.27, 5.34, 10.45], "N44": [5.22, 4.87, 7.61], "O45": [4.11, 10.0, 0.67], "O49": [8.37, 10.57, 9.08], "O55": [2.4, 3.23, 10.82], "O59": [7.01, 2.95, 7.87], "O62": [8.83, 6.25, 9.72], "O63": [4.44, 8.96, 7.35], "O65": [2.26, 9.37, 9.84], "Si68": [4.85, 8.82, 10.96], "Si78": [0.55, 7.22, 0.71], "Si82": [9.67, 7.64, 9.67], "Si84": [1.11, 10.11, 10.72], "Si91": [2.24, 7.73, 9.66], "Si97": [5.52, 8.5, 8.54], "Si100": [5.98, 3.76, 8.78], "Si101": [3.62, 6.15, 0.91], "Ir110": [4.32, 6.1, 8.73]}}, {"charge": "−1", "unpaired_electrons": 0, "carriers": "on or beside the defect", "lowest_of_the_charges_tried_at_fermi_levels": "above 2.13 eV and below 2.75 eV", "formation_energy_in_r2scan_ev": 9.04, "correction_included_in_hse06_ev": -0.04, "bonds_of_the_added_Ir": "N at 1.96, N at 1.99, N at 2.02, N at 2.09, Si at 2.36 Å", "other_minima": [{"uncorrected_energy_over_this_in_hse06_ev": 0.41, "unpaired_electrons": 2}], "unpaired_electrons_tried_in_either_method": [0, 2, 4], "starts": {"HSE06": 2, "r²SCAN": 17}, "largest_force_ev_per_angstrom": 0.037, "relaxed_positions_of_atoms_that_moved_over_0.15_angstrom": {"N1": [7.03, 8.27, 7.47], "N7": [9.46, 1.67, 2.32], "N8": [5.25, 8.2, 9.79], "N14": [7.07, 9.56, 4.95], "N15": [10.52, 0.43, 7.21], "N21": [6.75, 9.51, 11.93], "N28": [9.05, 8.48, 10.99], "N35": [4.39, 7.48, 1.51], "N40": [4.39, 5.39, 10.54], "N41": [7.17, 0.21, 2.96], "O49": [8.33, 10.38, 9.35], "O50": [2.05, 10.38, 7.24], "O52": [0.51, 3.32, 2.06], "O56": [8.69, 10.83, 0.95], "O63": [4.29, 8.85, 7.28], "Si68": [5.26, 8.91, 11.34], "Si72": [10.21, 2.8, 1.27], "Si76": [7.36, 8.24, 5.89], "Si81": [7.46, 0.25, 4.68], "Si86": [6.83, 9.45, 3.07], "Si88": [3.65, 10.32, 7.02], "Si93": [9.77, 10.15, 8.57], "Si94": [8.06, 0.92, 1.72], "Si97": [5.6, 8.39, 8.17], "Si105": [3.87, 8.02, 3.02], "Si107": [8.12, 9.89, 10.94], "Si108": [1.12, 0.35, 7.91], "Ir110": [4.33, 6.54, 8.91]}}, {"charge": "−2", "unpaired_electrons": 1, "carriers": "on or beside the defect", "lowest_of_the_charges_tried_at_fermi_levels": "above 2.75 eV", "formation_energy_in_r2scan_ev": 11.19, "correction_included_in_hse06_ev": 0.47, "bonds_of_the_added_Ir": "N at 2.02, N at 2.04, N at 2.06, N at 2.11, Si at 2.25 Å", "atoms_with_most_spin": [{"atom": "Ir110", "spin": 0.54}, {"atom": "N40", "spin": 0.13, "from_the_added_atom_angstrom": 2.1, "bonds": "Si at 1.67, Si at 1.68, Ir at 2.11 Å"}], "unpaired_electrons_tried_in_either_method": [1, 3], "starts": {"HSE06": 1, "r²SCAN": 24}, "largest_force_ev_per_angstrom": 0.039, "relaxed_positions_of_atoms_that_moved_over_0.15_angstrom": {"N1": [6.99, 8.34, 7.44], "N7": [9.47, 1.66, 2.31], "N8": [5.26, 8.27, 9.73], "N14": [7.07, 9.57, 4.91], "N15": [10.49, 0.44, 7.21], "N21": [6.73, 9.51, 11.92], "N28": [9.05, 8.47, 10.98], "N35": [4.38, 7.46, 1.49], "N39": [3.69, 0.74, 2.53], "N40": [4.34, 5.28, 10.6], "N41": [7.16, 0.22, 2.94], "O48": [7.16, 1.89, 0.82], "O49": [8.33, 10.39, 9.35], "O50": [2.02, 10.43, 7.2], "O52": [0.5, 3.33, 2.07], "O54": [3.15, 6.95, 3.95], "O56": [8.69, 10.81, 0.94], "O63": [4.27, 8.93, 7.14], "Si68": [5.25, 8.91, 11.3], "Si72": [10.21, 2.8, 1.27], "Si76": [7.35, 8.26, 5.87], "Si81": [7.45, 0.26, 4.66], "Si86": [6.82, 9.46, 3.05], "Si88": [3.62, 10.37, 6.97], "Si91": [1.99, 7.28, 9.62], "Si93": [9.75, 10.15, 8.56], "Si94": [8.06, 0.91, 1.7], "Si97": [5.51, 8.34, 8.06], "Si107": [8.1, 9.88, 10.93], "Si108": [1.1, 0.37, 7.9], "Ir110": [4.41, 6.57, 8.93]}}]}